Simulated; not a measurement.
{"material": "Pbam Y₄C₅(100) on P6₃/mmc PtSn(10-10)", "family": "joints between two conductors", "design": {"substrate": "PtSn", "film": "Y4C5", "fit": 1}, "method": "One abrupt interface between two stoichiometric slabs in vacuum, at 0 K, with the film strained to the substrate. Indices are on the axes of each space group's standard setting. Each crystal was relaxed beforehand in r²SCAN+rVV10 in VASP. The learned potential PET-MAD ranked its faces and endings, and with D3 chose the arrangement, and but for magnetic metals and some other magnets set the film's thinning and inner displacements and each slab's far face, which DFT holds as they are. r²SCAN+rVV10 in our DFT code (PAW, 480 eV, dipole correction) relaxed up to 6 Å on each side of the interface, and the same atoms of each slab alone, for up to three pairs of endings. The values are those of the pair with the highest work of separation less the cost of its two cuts, which is the potential's less what the bare slabs gain in DFT.", "check_against_measurements": {"summary": "The works were compared with published values for 30 pairs. The 6 pairs of solid elements, whose values rest on estimated surface energies, were 0.27 J/m² off (root mean square), but the 24 of a metal on a carbide, nitride or boride, mostly measured as liquid drops and then raised by 28% (the median by which the solid metals' calculated surface energies exceed their liquids' measured surface tensions), were 1.3 J/m² too high on average, and their differences hardly beat predicting none (1.15 against 1.26 J/m²). The work functions of 41 faces, nearly all of elements, were 0.31 eV off, and 0.11 eV too low on average. Works between other compounds, and the distance, are unchecked. About a fifth of the library was added after this comparison: most of its magnets, ordered alloys and semimetals, every crystal of over 24 atoms, and those with Pr, Nd or a noble gas.", "properties": {"work of separation": {"bar": "missed, with an error in a change of 1.18 J/m², against a bar of 0.45 and 1.44 for predicting no change", "least_change_taken_as_resolved": "1.45 J/m²"}, "contact potential": {"bar": "missed, with an error in a change of 0.41 eV, against a bar of 0.30 and 0.82 for predicting no change", "least_change_taken_as_resolved": "0.45 eV"}}}, "warnings": ["Nothing tests how far the two crystals would react in time, or whether this interface could be grown. Other faces, endings or oxygen contents can give very different values."], "substrate": {"formula": "PtSn", "space_group": "P6_3/mmc", "lattice_lengths_A": [4.128, 4.128, 5.466], "face": "(10-10)", "cells_in_the_ending": 1, "outer_planes_before_relaxing": "Sn, Pt₂ at 1.2 Å, Sn at 2.4 Å", "on_the_relaxed_bare_face": "each element's outermost atom lies at a depth of 0.0 Å for Sn and 1.2 Å for Pt", "bare_work_function_eV": 4.53}, "film": {"formula": "Y4C5", "space_group": "Pbam", "lattice_lengths_A": [6.567, 11.939, 3.661], "face": "(100)", "cells_in_the_ending": 1, "outer_planes_before_relaxing": "Y, YC₂ at 0.9 Å, C at 1.6 Å, YC₂ at 2.4 Å (the cut goes through a plane of Y₂, and leaves it partly filled, with Y)", "on_the_relaxed_bare_face": "each element's outermost atom lies at a depth of 0.0 Å for Y and 0.6 Å for C", "note": "The lattice lengths are the unstrained crystal's, and the bare levels the strained film's.", "bare_work_function_eV": 3.5}, "fit": "3 cells of Y₄C₅(100) on 6 of PtSn(10-10), with [001] along [0001], in 135.4 Å² and 204 atoms; the film is strained by +3.7% and −0.5% in the plane and −0.9% along its normal", "values": {"work_of_separation_J_per_m2": 1.51, "shortest_distance_across_A": 2.31, "contact_potential_eV": -1.03}, "standard_errors": {}, "definitions": {"work_of_separation_J_per_m2": "The energy to part the interface into two relaxed slabs, with the film still strained.", "shortest_distance_across_A": "The shortest distance between an atom of the substrate and one of the film.", "contact_potential_eV": "The film's work function less the substrate's, on the bare faces that join."}, "search": ["the learned potential PET-MAD, with D3's dispersion, relaxed 32 placings, and has a work of separation of 1.56 J/m² for this one", "PtSn ends, before relaxing and in one cell of its face, in Sn, Pt₂ at 1.2 Å, Sn at 2.4 Å", "Y₄C₅ ends, before relaxing and in one cell of its face, in Y, YC₂ at 0.9 Å, C at 1.6 Å, YC₂ at 2.4 Å (the cut goes through a plane of Y₂, and leaves it partly filled, with Y)"], "other_endings": [], "bonding": "shortest distance across 2.31 Å (C–Sn, the film's atom first); contacts within 1.17 times their covalent radii and 0.7 Å of both atoms' shortest: C–Sn 0.7 per nm² at 2.31 Å, Y–Sn 7.4 per nm² at 2.83–3.27 Å, Y–Pt 8.9 per nm² at 2.86–3.75 Å", "structure": {"cell_A": [[0.0, 10.933, 0.0], [-12.384, 0.0, 0.0], [0.0, 0.0, 40.32]], "symbols": "Sn Pt Pt Sn Sn Pt Pt Sn Sn Pt Pt Sn Sn Pt Pt Sn Sn Pt Pt Sn Sn Pt Pt Sn Sn Pt Pt Sn Sn Pt Pt Sn Sn Pt Pt Sn Sn Pt Pt Sn Sn Pt Pt Sn Sn Pt Pt Sn Sn Pt Pt Sn Sn Pt Pt Sn Sn Pt Pt Sn Sn Pt Pt Sn Sn Pt Pt Sn Sn Pt Pt Sn Sn Pt Pt Sn Sn Pt Pt Sn Sn Pt Pt Sn Sn Pt Pt Sn Sn Pt Pt Sn Sn Pt Pt Sn Y C Y C C C Y C Y Y C Y C C C Y C Y Y C Y C C C Y C Y Y C Y C C C Y C Y Y C Y C C C Y C Y Y C Y C C C Y C Y Y C Y C C C Y C Y Y C Y C C C Y C Y Y C Y C C C Y C Y Y C Y C C C Y C Y Y C Y C C C Y C Y Y C Y C C C Y C Y", "substrate_atoms": 96, "positions_from_the_learned_potential_A": [[-8.26, 1.37, 6.69], [-6.2, 10.92, 7.75], [-6.2, 2.76, 7.74], [-4.13, 4.1, 8.88], [-6.19, 1.37, 10.08], [-8.26, 10.93, 11.26], [-8.26, 2.73, 11.26], [-6.19, 4.1, 12.43], [-8.26, 1.37, 13.62], [-6.22, 0.01, 14.77], [-6.2, 2.74, 14.8], [-4.12, 4.1, 15.96], [-6.25, 1.41, 17.16], [-8.3, 0.01, 18.27], [-8.41, 2.71, 18.24], [-6.39, 4.1, 19.18], [-8.26, 6.84, 6.69], [-6.2, 5.45, 7.75], [-6.2, 8.22, 7.74], [-4.13, 9.57, 8.88], [-6.19, 6.84, 10.08], [-8.26, 5.47, 11.26], [-8.26, 8.2, 11.26], [-6.19, 9.57, 12.43], [-8.26, 6.83, 13.62], [-6.2, 5.46, 14.8], [-6.22, 8.19, 14.78], [-4.12, 9.56, 15.73], [-6.25, 6.79, 17.16], [-8.41, 5.49, 18.24], [-8.3, 8.19, 18.27], [-6.23, 9.57, 19.28], [-4.13, 1.37, 6.69], [-2.07, 10.92, 7.75], [-2.07, 2.76, 7.74], [-0.0, 4.1, 8.88], [-2.06, 1.37, 10.08], [-4.13, 10.93, 11.26], [-4.13, 2.73, 11.26], [-2.06, 4.1, 12.43], [-4.13, 1.37, 13.62], [-2.01, 0.01, 14.81], [-2.04, 2.73, 14.82], [-12.35, 4.1, 16.04], [-1.96, 1.4, 17.21], [-4.13, 0.01, 18.02], [-4.15, 2.69, 18.35], [-1.93, 4.1, 19.16], [-4.13, 6.84, 6.69], [-2.07, 5.45, 7.75], [-2.07, 8.22, 7.74], [-0.0, 9.57, 8.88], [-2.06, 6.84, 10.08], [-4.13, 5.47, 11.26], [-4.13, 8.2, 11.26], [-2.06, 9.57, 12.43], [-4.13, 6.83, 13.62], [-2.04, 5.46, 14.82], [-2.01, 8.19, 14.82], [-12.37, 9.56, 16.16], [-1.96, 6.8, 17.21], [-4.15, 5.5, 18.34], [-4.13, 8.18, 18.02], [-2.15, 9.56, 19.24], [-0.0, 1.37, 6.69], [-10.32, 10.92, 7.75], [-10.32, 2.76, 7.74], [-8.26, 4.1, 8.88], [-10.32, 1.37, 10.08], [-0.0, 10.93, 11.26], [-0.0, 2.73, 11.26], [-10.32, 4.1, 12.43], [-12.38, 1.37, 13.62], [-10.36, 10.93, 14.81], [-10.34, 2.72, 14.8], [-8.28, 4.1, 15.93], [-10.39, 1.26, 17.19], [-12.34, 0.02, 18.63], [-12.24, 2.7, 18.43], [-10.27, 4.1, 19.72], [-0.0, 6.84, 6.69], [-10.32, 5.45, 7.75], [-10.32, 8.22, 7.74], [-8.26, 9.57, 8.88], [-10.32, 6.84, 10.08], [-0.0, 5.47, 11.26], [-0.0, 8.2, 11.26], [-10.32, 9.57, 12.43], [-12.38, 6.83, 13.62], [-10.34, 5.47, 14.8], [-10.36, 8.2, 14.81], [-8.28, 9.57, 15.94], [-10.39, 6.94, 17.19], [-12.24, 5.5, 18.43], [-12.34, 8.17, 18.64], [-10.12, 9.57, 19.72], [-10.19, 7.74, 33.63], [-0.17, 7.74, 33.03], [-7.3, 5.92, 32.72], [-1.28, 7.74, 32.41], [-9.67, 5.92, 32.13], [-5.52, 7.74, 31.29], [-12.12, 5.92, 31.37], [-6.85, 7.75, 31.2], [-9.17, 7.74, 30.45], [-3.02, 7.74, 30.52], [-0.6, 7.74, 29.73], [-5.92, 5.92, 29.56], [-11.67, 7.74, 29.49], [-3.52, 5.92, 28.87], [-7.76, 7.74, 28.21], [-1.14, 5.91, 28.14], [-6.45, 7.74, 27.96], [-4.08, 7.74, 27.26], [-10.27, 7.75, 27.2], [-0.26, 7.75, 26.5], [-7.38, 5.92, 26.34], [-1.56, 7.75, 26.2], [-9.73, 5.92, 25.6], [-5.53, 7.77, 25.07], [-12.1, 5.93, 24.88], [-6.81, 7.76, 24.75], [-9.24, 7.75, 23.93], [-2.92, 7.82, 23.9], [-0.6, 7.76, 23.19], [-5.88, 5.94, 23.18], [-11.65, 7.74, 23.18], [-3.42, 5.97, 22.45], [-7.55, 7.69, 22.12], [-0.91, 5.96, 21.56], [-6.45, 7.67, 21.48], [-4.11, 7.68, 20.85], [-10.19, 0.45, 33.63], [-0.17, 0.45, 33.03], [-7.3, 9.57, 32.72], [-1.28, 0.46, 32.41], [-9.67, 9.57, 32.13], [-5.52, 0.45, 31.29], [-12.12, 9.56, 31.37], [-6.85, 0.46, 31.2], [-9.17, 0.46, 30.45], [-3.02, 0.45, 30.52], [-0.6, 0.45, 29.73], [-5.92, 9.57, 29.56], [-11.67, 0.45, 29.49], [-3.52, 9.56, 28.87], [-7.76, 0.46, 28.21], [-1.14, 9.56, 28.14], [-6.45, 0.46, 27.96], [-4.08, 0.45, 27.26], [-10.27, 0.46, 27.2], [-0.26, 0.46, 26.5], [-7.37, 9.57, 26.34], [-1.56, 0.45, 26.2], [-9.73, 9.57, 25.6], [-5.53, 0.44, 25.07], [-12.11, 9.57, 24.92], [-6.81, 0.46, 24.75], [-9.24, 0.45, 23.93], [-2.91, 0.39, 23.9], [-0.6, 0.46, 23.19], [-6.0, 9.57, 23.08], [-11.65, 0.47, 23.18], [-3.74, 9.57, 22.46], [-7.55, 0.53, 22.12], [-0.22, 9.58, 21.55], [-6.44, 0.54, 21.48], [-4.11, 0.54, 20.85], [-10.19, 4.1, 33.63], [-0.17, 4.1, 33.03], [-7.3, 2.28, 32.72], [-1.28, 4.1, 32.41], [-9.67, 2.28, 32.13], [-5.52, 4.1, 31.29], [-12.12, 2.28, 31.37], [-6.85, 4.1, 31.2], [-9.17, 4.1, 30.45], [-3.02, 4.1, 30.52], [-0.6, 4.1, 29.73], [-5.92, 2.28, 29.56], [-11.67, 4.09, 29.49], [-3.52, 2.27, 28.87], [-7.76, 4.1, 28.21], [-1.14, 2.27, 28.14], [-6.45, 4.1, 27.96], [-4.08, 4.1, 27.26], [-10.27, 4.1, 27.2], [-0.26, 4.1, 26.5], [-7.38, 2.29, 26.34], [-1.56, 4.1, 26.21], [-9.73, 2.28, 25.6], [-5.48, 4.1, 25.01], [-12.1, 2.28, 24.88], [-6.79, 4.11, 24.75], [-9.22, 4.1, 23.93], [-2.89, 4.11, 23.99], [-0.6, 4.11, 23.16], [-5.88, 2.27, 23.18], [-11.66, 4.1, 23.12], [-3.42, 2.24, 22.46], [-7.51, 4.11, 22.19], [-0.91, 2.26, 21.57], [-6.42, 4.11, 21.51], [-4.05, 4.11, 21.05]], "relaxed_positions_A": [[-8.26, 1.37, 6.69], [-6.2, 10.92, 7.75], [-6.2, 2.76, 7.74], [-4.13, 4.1, 8.88], [-6.19, 1.37, 10.08], [-8.26, 10.93, 11.26], [-8.26, 2.73, 11.26], [-6.19, 4.1, 12.43], [-8.26, 1.37, 13.62], [-6.23, 0.01, 14.79], [-6.2, 2.74, 14.82], [-4.12, 4.1, 15.94], [-6.32, 1.39, 17.22], [-8.34, -0.01, 18.31], [-8.44, 2.72, 18.24], [-6.41, 4.1, 19.2], [-8.26, 6.84, 6.69], [-6.2, 5.45, 7.75], [-6.2, 8.22, 7.74], [-4.13, 9.57, 8.88], [-6.19, 6.84, 10.08], [-8.26, 5.47, 11.26], [-8.26, 8.2, 11.26], [-6.19, 9.57, 12.43], [-8.26, 6.83, 13.62], [-6.2, 5.46, 14.82], [-6.23, 8.19, 14.79], [-4.12, 9.57, 15.71], [-6.32, 6.81, 17.22], [-8.44, 5.48, 18.24], [-8.34, 8.21, 18.31], [-6.26, 9.57, 19.34], [-4.13, 1.37, 6.69], [-2.07, 10.92, 7.75], [-2.07, 2.76, 7.74], [-0.0, 4.1, 8.88], [-2.06, 1.37, 10.08], [-4.13, 10.93, 11.26], [-4.13, 2.73, 11.26], [-2.06, 4.1, 12.43], [-4.13, 1.37, 13.62], [-2.01, 0.01, 14.81], [-2.04, 2.73, 14.82], [-12.35, 4.1, 16.06], [-1.99, 1.39, 17.23], [-4.19, 0.0, 18.01], [-4.17, 2.7, 18.32], [-1.95, 4.1, 19.13], [-4.13, 6.84, 6.69], [-2.07, 5.45, 7.75], [-2.07, 8.22, 7.74], [-0.0, 9.57, 8.88], [-2.06, 6.84, 10.08], [-4.13, 5.47, 11.26], [-4.13, 8.2, 11.26], [-2.06, 9.57, 12.43], [-4.13, 6.83, 13.62], [-2.04, 5.47, 14.82], [-2.01, 8.19, 14.81], [-12.37, 9.57, 16.19], [-1.99, 6.81, 17.23], [-4.17, 5.5, 18.32], [-4.19, 8.2, 18.01], [-2.16, 9.57, 19.16], [-0.0, 1.37, 6.69], [-10.32, 10.92, 7.75], [-10.32, 2.76, 7.74], [-8.26, 4.1, 8.88], [-10.32, 1.37, 10.08], [-0.0, 10.93, 11.26], [-0.0, 2.73, 11.26], [-10.32, 4.1, 12.43], [-12.38, 1.37, 13.62], [-10.34, 10.93, 14.81], [-10.33, 2.72, 14.81], [-8.3, 4.1, 15.93], [-10.41, 1.25, 17.21], [-12.38, 0.05, 18.66], [-12.25, 2.7, 18.46], [-10.27, 4.1, 19.73], [-0.0, 6.84, 6.69], [-10.32, 5.45, 7.75], [-10.32, 8.22, 7.74], [-8.26, 9.57, 8.88], [-10.32, 6.84, 10.08], [-0.0, 5.47, 11.26], [-0.0, 8.2, 11.26], [-10.32, 9.57, 12.43], [-12.38, 6.83, 13.62], [-10.33, 5.48, 14.81], [-10.34, 8.2, 14.81], [-8.28, 9.57, 15.97], [-10.41, 6.95, 17.21], [-12.25, 5.5, 18.46], [-12.39, 8.15, 18.66], [-10.25, 9.57, 19.74], [-10.18, 7.74, 33.66], [-0.15, 7.74, 33.05], [-7.29, 5.93, 32.75], [-1.26, 7.75, 32.43], [-9.66, 5.92, 32.16], [-5.5, 7.74, 31.31], [-12.1, 5.92, 31.39], [-6.83, 7.75, 31.23], [-9.15, 7.75, 30.47], [-3.0, 7.74, 30.54], [-0.58, 7.74, 29.75], [-5.9, 5.92, 29.58], [-11.66, 7.74, 29.52], [-3.5, 5.92, 28.9], [-7.75, 7.75, 28.24], [-1.13, 5.91, 28.16], [-6.44, 7.75, 27.98], [-4.07, 7.74, 27.28], [-10.26, 7.75, 27.22], [-0.25, 7.75, 26.52], [-7.37, 5.92, 26.34], [-1.54, 7.75, 26.21], [-9.69, 5.92, 25.62], [-5.45, 7.77, 25.03], [-12.06, 5.93, 24.91], [-6.74, 7.76, 24.77], [-9.19, 7.75, 23.94], [-2.89, 7.79, 23.93], [-0.56, 7.72, 23.21], [-5.86, 5.94, 23.16], [-11.62, 7.74, 23.2], [-3.43, 5.96, 22.43], [-7.51, 7.72, 22.09], [-0.88, 5.95, 21.55], [-6.41, 7.71, 21.45], [-4.05, 7.66, 20.81], [-10.18, 0.46, 33.66], [-0.15, 0.46, 33.05], [-7.29, 9.57, 32.75], [-1.26, 0.46, 32.43], [-9.66, 9.57, 32.16], [-5.5, 0.46, 31.31], [-12.1, 9.57, 31.39], [-6.83, 0.46, 31.23], [-9.15, 0.46, 30.47], [-3.0, 0.45, 30.54], [-0.58, 0.45, 29.75], [-5.9, 9.57, 29.58], [-11.66, 0.45, 29.52], [-3.5, 9.56, 28.9], [-7.75, 0.46, 28.24], [-1.13, 9.56, 28.16], [-6.44, 0.46, 27.98], [-4.07, 0.46, 27.28], [-10.26, 0.46, 27.22], [-0.25, 0.46, 26.52], [-7.36, 9.57, 26.34], [-1.54, 0.45, 26.21], [-9.7, 9.57, 25.63], [-5.45, 0.44, 25.04], [-12.06, 9.57, 24.94], [-6.74, 0.45, 24.77], [-9.19, 0.46, 23.94], [-2.89, 0.41, 23.93], [-0.56, 0.49, 23.21], [-5.9, 9.57, 23.08], [-11.62, 0.47, 23.2], [-3.61, 9.57, 22.44], [-7.51, 0.49, 22.09], [-0.47, 9.57, 21.63], [-6.41, 0.5, 21.45], [-4.05, 0.55, 20.81], [-10.18, 4.1, 33.66], [-0.15, 4.1, 33.05], [-7.29, 2.28, 32.75], [-1.26, 4.1, 32.43], [-9.66, 2.28, 32.16], [-5.5, 4.1, 31.31], [-12.1, 2.28, 31.39], [-6.83, 4.11, 31.23], [-9.15, 4.1, 30.47], [-3.0, 4.1, 30.54], [-0.58, 4.1, 29.75], [-5.9, 2.28, 29.58], [-11.66, 4.1, 29.52], [-3.5, 2.27, 28.9], [-7.75, 4.1, 28.24], [-1.13, 2.27, 28.16], [-6.44, 4.1, 27.98], [-4.07, 4.1, 27.28], [-10.26, 4.1, 27.22], [-0.25, 4.11, 26.52], [-7.37, 2.28, 26.34], [-1.54, 4.1, 26.24], [-9.69, 2.29, 25.62], [-5.37, 4.1, 24.94], [-12.06, 2.28, 24.91], [-6.7, 4.1, 24.8], [-9.18, 4.1, 23.95], [-2.89, 4.1, 24.0], [-0.55, 4.11, 23.17], [-5.86, 2.27, 23.16], [-11.62, 4.11, 23.16], [-3.43, 2.24, 22.43], [-7.54, 4.1, 22.16], [-0.88, 2.26, 21.55], [-6.43, 4.1, 21.51], [-4.04, 4.1, 21.04]], "largest_force_eV_per_A": 0.048}, "run_times": ["structure search with the learned potential PET-MAD and D3 (204 atoms): 558 s on 16 vCPUs (AMD EPYC).", "r²SCAN+rVV10 relaxation of a slab in our DFT code, 3 runs (96 to 204 atoms): 82 to 842 s each on 16 vCPUs (AMD EPYC).", "r²SCAN+rVV10 single point of a slab in our DFT code (204 atoms): 526 s on 60 vCPUs (Intel Xeon).", "r²SCAN+rVV10 single point of a slab in our DFT code, 2 runs (96 to 108 atoms): 93 to 292 s each on 16 vCPUs (AMD EPYC)."]}